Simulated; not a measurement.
{"formula": "La8Bi4AsTe3", "space_group": "R-3m", "property": "plasma frequency and Fermi velocity", "method": {"name": "r²SCAN+rVV10", "program": "The DFT code and BoltzTraP2 26.3.1", "known_error": "In our tests on 28 metals, its plasma frequencies missed the measured ones by 13% in the median and were mostly too high, most of all in the magnets Fe and FeSn, at 1.7 and 2.6 times the measured."}, "notes": ["BoltzTraP2 interpolated the bands from 288 irreducible k-points. The sums over the Fermi surface are at 300 K, without spin–orbit coupling. The plasma frequency is Drude's, unscreened. All electrons are taken to have one mean free path λ, which isn't calculated. Correlations that make electrons heavier are left out."], "structure": {"cell": {"a": 9.22, "c": 22.471}, "sites": [["La", "6c", 0, 0, 0.2508], ["La", "18h", 0.1609, 0.8391, 0.5812], ["Bi", "3a", 0, 0, 0], ["Bi", "9e", 0.5, 0, 0], ["As", "3b", 0, 0, 0.5], ["Te", "9d", 0.5, 0, 0.5]], "relaxed_in": "r²SCAN+rVV10", "starting_structure": "a calculated one from the Alexandria database"}, "values": {"plasma_frequency_eV": 3.36, "rms_fermi_velocity_1e5_m_per_s": 6.07, "resistivity_times_mean_free_path_1e-16_ohm_m2": 27.0, "lowest_plasma_frequency_eV": 3.33, "highest_plasma_frequency_eV": 3.44, "resistivity_times_mean_free_path_along_best_axis_1e-16_ohm_m2": 26.2, "resistivity_times_mean_free_path_along_worst_axis_1e-16_ohm_m2": 27.4}, "ground_state": {"method": "r²SCAN+rVV10", "program": "dft", "energy_above_hull_meV_per_atom": 22, "magnetic_order": "none"}, "notes_on_the_results": {"notes": ["The plasma frequency is 3.33 eV in the ab plane and 3.44 along c, with a root mean square of 3.36. On their own k-mesh, these sums have 0.41 states per eV and atom at the Fermi level.", "The resistivity times λ is 27.4 × 10⁻¹⁶ Ω m² in the ab plane and 26.2 along c, with a harmonic mean of 27.0."]}, "run_times": {"this_property": ["r²SCAN+rVV10 single point with band energies, 7 runs (16 atoms, 108 k-points): from 12 s (bands at 19 k-points) to 1.9 min (bands at 320 k-points) on 16 vCPUs, summing to 6.1 min.", "BoltzTraP2, band interpolation and Boltzmann transport, 4 runs (16 atoms): from 2 s (4 bands, 19 irreducible k-points) to 3 s (6 bands, 288 irreducible k-points) on 4 vCPUs (Intel Xeon), summing to 10 s.", "Together these used 98 vCPU-minutes."]}}